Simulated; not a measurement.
{"formula": "Sr3SeS2", "space_group": "P-3m1", "property": "Raman spectrum", "method": {"name": "harmonic modes at Γ, from force constants by displacements in r²SCAN+rVV10, and Born charges and Raman tensors by perturbation theory in r²SCAN, with Placzek's formula for a powder's areas at 532 nm and 300 K, off resonance", "program": "The DFT code, with our own scripts for the modes, their symmetries and their areas", "known_error": "In our tests on 40 insulators, half of 110 measured Raman lines were met within 1.4%, and nine in ten within 7%; the line of largest area was the one that is measured strongest in 8 of 10 crystals (whose spectra we took from memory), and no efficiency was set against a measured one."}, "notes": ["Strongest means of largest area. Widths aren't calculated, and a narrow line may stand taller.", "Only a few kinds of bond are examined in naming a mode's motion, so it may also stretch others.", "The remaining notes are on the crystal's structure and ground state.", "The gap in r²SCAN+rVV10 is typically 20 to 30% too narrow, by our tests."], "values": {"lines_allowed_by_symmetry": 4, "strongest_line_cm-1": 143, "strongest_line_percent_of_area": 68, "strongest_line_efficiency_1e-9_per_cm_per_sr": 9.1, "total_efficiency_1e-9_per_cm_per_sr": 13, "lines": [{"frequency_cm-1": 92, "symmetry": "Eg", "area_percent_of_strongest": 7, "kinetic_energy_and_motion": "Sr 91%"}, {"frequency_cm-1": 143, "symmetry": "A1g", "area_percent_of_strongest": 100, "kinetic_energy_and_motion": "Sr 82%, S 18%"}, {"frequency_cm-1": 189, "symmetry": "Eg", "area_percent_of_strongest": 2, "kinetic_energy_and_motion": "S 91%; stretches Sr–S"}, {"frequency_cm-1": 262, "symmetry": "A1g", "area_percent_of_strongest": 38, "kinetic_energy_and_motion": "S 82%, Sr 18%; stretches Sr–S"}], "optical_modes_by_where_symmetry_allows_them": {"Raman": "2A1g + 2Eg", "infrared": "3A2u + 3Eu"}, "mean_electronic_permittivity": 4.45}, "structure": {"cell": {"a": 4.306, "c": 10.556}, "sites": [["Sr", "1a", 0, 0, 0], ["Sr", "2d", "1/3", "2/3", 0.3259], ["Se", "1b", 0, 0, 0.5], ["S", "2d", "1/3", "2/3", 0.837]], "relaxed_in": "r²SCAN+rVV10", "starting_structure": "a calculated one from the Open Quantum Materials Database"}, "ground_state": {"method": "r²SCAN+rVV10", "program": "dft", "energy_above_hull_meV_per_atom": 5, "magnetic_order": "none"}, "notes_on_the_results": {"notes": ["In the vibration at 143 cm⁻¹, with the largest move of an atom taken as 0.1 Å, the first-order changes of length include +0.01 to +0.04 Å for Sr–S (3.02 Å long) and −0.06 Å for Sr–Se (3.09 Å long).", "For the three strongest lines, the sites with at least 15% of the kinetic energy are: Sr2 (82%) and S (18%) in the A1g line at 143 cm⁻¹; S (82%) and Sr2 (18%) in the A1g line at 262 cm⁻¹; Sr2 (91%) in the Eg line at 92 cm⁻¹. An element's sites are numbered in the structure's order.", "A separate calculation of its harmonic spectrum, by frozen waves, found no imaginary mode at its own wavevectors."]}, "run_times": {"this_property": ["r²SCAN+rVV10 finite-difference Γ-point phonons with their ground state (6 atoms, 81 k-points): 31 s on 16 vCPUs (Intel Xeon).", "r²SCAN DFPT permittivity and Born charges with their ground state (6 atoms, 81 k-points, further k-points of its own for the field's response): 21 s on 4 vCPUs (AMD EPYC).", "r²SCAN DFPT Raman tensors and χ⁽²⁾ with their ground state (6 atoms, 32 k-points, 400-point k-mesh for the density and further k-points of its own for the field's response): 69 s on 16 vCPUs (Intel Xeon).", "Together these used 28 vCPU-minutes."]}}